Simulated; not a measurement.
{"formula": "Ti2V2O7", "space_group": "P1", "property": "magnetic ordering temperature, exchange couplings and magnons", "method": {"name": "r²SCAN+U (U = 1.4 eV on Ti and 1 eV on V) fit to collinear orders' energies, with a classical Monte Carlo", "program": "The DFT code and UppASD 6.0.2", "known_error": "On oxides and fluorides with a U it was mostly too low, and came within a quarter of the measured ordering temperature for 7 of 9 in our first test but only 1 of 11 in a second, where it gave 0.1 to 2 times the measured one, and it was far too high for a ferromagnetic iodide."}, "notes": ["These values belong to the calculated collinear order, which may well not be the real one, and another order would have others.", "The couplings are from the energies of collinear orders, with the relaxed crystal held. 16 runs were made, in cells of up to 22 atoms. The k-meshes have 36 to 96 points.", "The Curie–Weiss temperature is much rougher than an ordering temperature, and can have the wrong sign where couplings compete.", "A coupling's neighbours are the number of such pairs that an atom of its first site has, on average.", "With the same couplings, quantum spins S would have mean-field and Curie–Weiss temperatures (S + 1)/S times as large as these classical ones.", "With a U the couplings and magnons may still be too strong. Classical spins order too low, which can hide that in the temperature.", "An element's sites are numbered as they come in the structure.", "The remaining notes are on the crystal's structure and ground state.", "In our tests on oxides, the gap in r²SCAN with a U missed measured ones by 0.5 eV on average, and was about as often too wide as too narrow.", "r²SCAN+U can choose the wrong magnetic order, or give one to a crystal that really has none.", "With a U, an order of the d orbitals can distort a crystal far more than it really does."], "caution": "Some of these results are doubtful; see the notes after them.", "structure": {"cell": {"a": 5.086, "b": 5.223, "c": 5.331, "alpha": 103.14, "beta": 103.51, "gamma": 92.72}, "sites": [["Ti", "1a", 0, 0, 0], ["Ti", "1a", 0.0188, 0.2503, 0.5436], ["V", "1a", 0.4654, 0.8149, 0.5677], ["V", "1a", 0.5639, 0.4347, 0.9595], ["O", "1a", 0.1564, 0.9667, 0.3453], ["O", "1a", 0.2721, 0.5358, 0.6795], ["O", "1a", 0.2752, 0.1013, 0.8558], ["O", "1a", 0.5174, 0.6393, 0.2585], ["O", "1a", 0.7404, 0.1508, 0.6942], ["O", "1a", 0.7805, 0.699, 0.8377], ["O", "1a", 0.8527, 0.2796, 0.2024]], "relaxed_in": "r²SCAN+U (U = 1.4 eV on Ti and 1 eV on V)", "starting_structure": "a calculated one from the Alexandria database"}, "values": {"curie_temperature_K": 18, "mean_field_temperature_K": 614, "curie_weiss_temperature_K": 614, "model_keeps_the_order": true, "magnon_bandwidth_meV": 317, "mean_spins_with_what_they_induce_μB": {"V2": 2.0, "V1": 2.0}, "chief_couplings": [{"pair": "V2–V1", "distance_Å": 3.17, "neighbours": 1, "J_meV": 4.7}, {"pair": "V2–V1", "distance_Å": 3.55, "neighbours": 1, "J_meV": 152.4}, {"pair": "V2–V2", "distance_Å": 5.09, "neighbours": 2, "J_meV": 1.5}]}, "ground_state": {"method": "r²SCAN+U", "program": "dft", "energy_above_hull_meV_per_atom": 86, "magnetic_order": "ferromagnetic", "kind_of_order_is_decided_in_this_method": false}, "notes_on_the_results": {"notes": ["They are fitted to E = −Σ J e·e over pairs of unit vectors, so a positive J favours parallel spins. There are 7 couplings, out to 5.2 Å, which take in those of longer bonds. Of the couplings, 4 are too small to tell from none, and taken as none. The fit misses the energies by 0.60 meV per spin, where those energies span 160 meV per spin.", "All of one atom's couplings add up to: V2 +160, V1 +157 meV.", "In the model this order is stable against every small turn, so no spiral, canting or other order lies lower.", "In one direction its order has next to no stiffness, since its layers or chains are hardly coupled or since couplings cancel, and a lone layer or chain of such spins never quite orders. So the Monte Carlo's figure is only an estimate: the temperature at which the order spreads across the finite sample that was simulated, or across one of its layers. Whether and where the real crystal orders would depend on its anisotropy and on quantum fluctuations, which are left out.", "The magnons are from linear spin-wave theory without anisotropy, and some spins twist almost freely, at least in one direction, so no stiffness is given for the long waves.", "The remaining notes are on the crystal's structure and ground state.", "The crystal's relaxation began in space group P-1 with 11 atoms in the primitive cell, and didn't keep that symmetry.", "The magnetic order is undecided, since the lowest states are too close to rank with confidence.", "The gap depends on the order: in r²SCAN+U and on the same k-points, another state, with opposed spins and no net moment, has a gap that is 0.15 eV wider."]}, "run_times": {"this_property": ["r²SCAN+U single point, 2 runs (11 atoms, 96 k-points, spin-polarised): 26 to 35 s each on 4 vCPUs (AMD EPYC).", "r²SCAN+U single point, 14 runs (22 atoms, spin-polarised): from 16 s to 31 s (both of those: 40 k-points) on 16 vCPUs (AMD EPYC), summing to 5.3 min.", "UppASD, classical Heisenberg Monte Carlo temperature scan with the model's ground state and spin waves, 2 runs (2 spins and 3 couplings per cell, supercells of some thousands of spins): 40 s to 4.9 min each on 16 vCPUs.", "Together these used 3.0 vCPU-hours."]}}